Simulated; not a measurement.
{"formula": "LiInS2", "space_group": "Pna2_1", "property": "spontaneous polarisation and its reversal", "method": {"name": "r²SCAN, by the Berry phase along a path from a relaxed non-polar structure, at 0 K", "program": "The DFT code, with our own scripts for that structure, the path, the branch and the barrier", "known_error": "In our tests on 22 ferroelectric phases, the polarisation at 0 K was typically 28% from the one measured at finite temperature and usually too high, by half or more in all five with barriers under 5 meV per atom. At worst it was 6.6 times the measured one in SrBi₂Ta₂O₉ and 3.5 times in Sn₂P₂S₆, or 1.9 and 2.3 times other published values, which we took up only after seeing those misses. No measurement tests the barrier or the field."}, "notes": ["The polarisation is the change from the reference, a non-polar structure halfway to the reversed crystal, on the one branch that the Berry phase follows over 7 points of a path from there to the crystal, which are interpolated and not relaxed. It is the charge that this route carries, and one that moves other atoms, or turns whole molecules, can give another size or the opposite sign.", "The reference was relaxed with its symmetry held, and is given with its own axes, origin and order of sites.", "The shifts of the crystal's sites run from the reference to the crystal, and are measured from the mean of the S atoms.", "The reference is the top of the path. Another route could be easier.", "The ideal field comes from the path's steepest slope of the energy against the polarisation, with the whole crystal turning over at once. Real crystals switch at far lower fields, by moving the walls between domains, if they don't break down first.", "Of six far references that were found, DFT was given only the two that a learned potential, PET-OMat, chose after relaxing each itself. No value here is the potential's.", "The remaining notes are on the crystal's structure and ground state.", "The gap in r²SCAN is typically 20 to 30% too narrow, by our tests."], "caution": "Some of these results are doubtful; see the notes after them.", "values": {"spontaneous_polarisation_μC_per_cm2": 55.8, "switching_barrier_upper_bound_meV_per_atom": 80.0, "polar_well_depth_upper_bound_meV_per_atom": 80.0, "ideal_switching_field_upper_bound_MV_per_cm": 24.4, "its_components_along_the_axes_μC_per_cm2": {"c": 55.8}, "quanta_between_branches_μC_per_cm2": {"c": 28.5}, "shifts_along_the_polarisation_Å": {"Li": 0.79, "In": 0.81, "S1": 0.02, "S2": -0.02}, "reference_band_gap_eV": 2.15, "reference_energy_above_the_crystal_meV_per_atom": 80.0, "reference_structure": {"space_group": "Pnma", "cell": {"a": 7.191, "b": 5.507, "c": 8.924}, "sites": [["Li", "4c", 0.09, 0.25, 0.123], ["In", "4c", 0.0788, 0.25, 0.6313], ["S", "4c", 0.4229, 0.25, 0.6238], ["S", "4c", 0.4344, 0.25, 0.1187]]}}, "structure": {"cell": {"a": 6.934, "b": 8.095, "c": 6.527}, "sites": [["Li", "4a", 0.0852, 0.1242, 0], ["In", "4a", 0.0812, 0.6256, 0.0019], ["S", "4a", 0.081, 0.6279, 0.3818], ["S", "4a", 0.083, 0.1231, 0.3751]], "relaxed_in": "r²SCAN", "starting_structure": "a measured one from the Crystallography Open Database"}, "ground_state": {"method": "r²SCAN", "program": "dft", "energy_above_hull_meV_per_atom": 0, "magnetic_order": "none"}, "notes_on_the_results": {"notes": ["The path has a gap at every point that was calculated.", "The search went on to far references, which take a large shear, or a shift of over 1.2 Å for some atom or 0.56 Å as a root mean square. Their paths' values are printed only for comparison, since a real crystal may well not switch by so long a route.", "A far one, in space group I4_1/amd, lies 79.0 meV per atom above the crystal. Its unrelaxed path's barrier is 125 meV per atom, and it carries 55.8 μC/cm².", "A far one, in space group P2/c, lies 209 meV per atom above the crystal. Its unrelaxed path's barrier is 252 meV per atom, and it carries 1.3 μC/cm²."]}, "run_times": {"this_property": ["r²SCAN relaxation, 5 runs (16 atoms): from 8 s (144 k-points, 2 steps) to 14 s (36 k-points, 14 steps) on 16 vCPUs (AMD EPYC), summing to 52 s.", "r²SCAN relaxation, 2 runs (16 atoms, 36 k-points): 16 s (5 steps) and 25 s (4 steps) on 4 vCPUs.", "r²SCAN single point, 2 runs: 9 s (8 atoms, 245 k-points) and 16 s (16 atoms, 120 k-points) on 4 vCPUs (AMD EPYC).", "r²SCAN single point (16 atoms, 120 k-points): 8 s on 16 vCPUs (AMD EPYC).", "r²SCAN single point with band energies, 2 runs (16 atoms, 36 k-points): 8 s (bands at 55 k-points) and 9 s (bands at 73 k-points) on 16 vCPUs (AMD EPYC).", "r²SCAN single point with band energies, 6 runs: from 7 s (8 atoms, 72 k-points, bands at 15 k-points) to 18 s (8 atoms, 72 k-points, bands at 55 k-points) on 4 vCPUs (AMD EPYC), summing to 70 s.", "r²SCAN single point with Berry-phase polarisation, 19 runs (16 atoms): from 61 s (5×5×5 k-mesh) to 3.6 min (144 k-points) on 4 vCPUs (AMD EPYC), summing to 30 min.", "r²SCAN single point with Berry-phase polarisation, 10 runs (16 atoms, 5×5×5 k-mesh): 26 to 51 s each on 16 vCPUs (AMD EPYC), summing to 6.5 min.", "The learned potential PET-OMat, screening of polarisation-switching paths (16 atoms, 6 paths): 28 s on 4 vCPUs (Intel Xeon).", "Together these used 4.3 vCPU-hours."]}}